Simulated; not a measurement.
{"formula": "BaTi5O11", "space_group": "P2_1/c", "property": "the electronic and static permittivities, Born charges and optical vibrations at Γ", "method": {"name": "the dielectric response, starting from the crystal as relaxed in LDA", "program": "our DFT code", "run_in": "LDA", "as_run": ["Our DFT code calculated the response to a field and the vibrations at Γ by perturbation theory in LDA, for the relaxed crystal. The k-mesh may be coarse for the vibrations. It wasn't refined further, since a small error in their forces would change the static permittivity by under 4%."], "by_quantity": ["birefringence: LDA, of the electrons alone, at long wavelengths; in size", "refractive index: LDA, of the electrons alone, at long wavelengths"], "in_general": "Perturbation theory gives the electronic permittivity and, except in most magnets, the Born charges. Where it can't take the ground state's functional, another stands in. Harmonic vibrations give the ions' part. Against measurements, r²SCAN's electronic permittivity was typically 5% off (HSE06's 2%), at worst 31% high or 66% low, and the top frequency 3%. Across 120 crystals, r²SCAN's static permittivity was typically 4% off below 20, and 21% above. Our DFT code gives the electrons' response and force constants. A repeat uses VASP. Our own scripts take slopes where runs give only forces or Berry phases, impose symmetry and sum rules, find the modes, and apply Gonze and Lee's formulas."}, "notes": ["Our DFT code calculated the response to a field and the vibrations at Γ by perturbation theory in LDA, for the relaxed crystal. The k-mesh may be coarse for the vibrations. It wasn't refined further, since a small error in their forces would change the static permittivity by under 4%."], "structure": {"cell": {"a": 7.438, "b": 13.88, "c": 9.786, "beta": 130.24}, "sites": [["Ba", "4e", 0.0333, 0.0828, 0.2326], ["Ti", "4e", 0.0221, 0.6615, 0.6551], ["Ti", "4e", 0.2404, 0.1742, 0.6899], ["Ti", "4e", 0.2918, 0.6611, 0.0501], ["Ti", "4e", 0.4751, 0.5084, 0.7313], ["Ti", "4e", 0.4921, 0.175, 0.0712], ["O", "4e", 0.0163, 0.602, 0.838], ["O", "4e", 0.0132, 0.7478, 0.0051], ["O", "4e", 0.2083, 0.5706, 0.6695], ["O", "4e", 0.2348, 0.2404, 0.8715], ["O", "4e", 0.2502, 0.0866, 0.0276], ["O", "4e", 0.2615, 0.742, 0.8725], ["O", "4e", 0.2797, 0.0827, 0.5802], ["O", "4e", 0.2948, 0.5907, 0.2258], ["O", "4e", 0.4822, 0.2417, 0.2437], ["O", "4e", 0.4994, 0.0975, 0.9118], ["O", "4e", 0.5083, 0.5755, 0.106]], "relaxed_in": "LDA", "starting_structure": "a measured one from the Crystallography Open Database"}, "values": {"electronic_permittivity": 6.02, "static_permittivity": 43.7, "refractive_index": 2.453, "birefringence": 0.076, "lowest_optical_vibration_at_Γ_in_cm⁻¹": 60, "highest_vibration_at_Γ_without_the_longitudinal_shift_in_cm⁻¹": 844, "highest_vibration_at_Γ_with_the_longitudinal_shift_in_cm⁻¹": 871}, "notes_on_the_results": {"notes": ["Electronic permittivity ε∞, with the ions held: 6.01 along b, and from 5.83 to 6.21 in the plane of a and c, with a mean of 6.02. Well below the gap and above the vibrations, the mean gives a refractive index of 2.453, and the birefringence is 0.076.", "Born charges in e, as means over directions, with their range over an element's sites: Ba +3.05, Ti +5.27 to +6.12, O −3.07 to −2.58.", "Static permittivity, with the ions free and the cell held: 41.8 along b, and from 37.8 to 51.4 in the plane of a and c, with a mean of 43.7. Of the 37.7 that the ions add to the mean, 3.92 comes from the vibration at 231 cm⁻¹ (kinetic energy 63% O and 37% Ti). The lowest vibration that adds 0.1 or more is at 81 cm⁻¹ (81% Ba and 12% Ti), and adds 0.37. The polar vibrations' mean frequency, weighted by what each adds and taken over inverse squares, is 185 cm⁻¹.", "Optical vibrations at Γ, without the longitudinal shift, run from 60 to 844 cm⁻¹, and number 201. The lowest one's kinetic energy is 58% Ba, 30% Ti and 13% O, and the highest one's 86% O and 13% Ti. With the field that a long polar wave brings, the highest frequency in any direction is 871 cm⁻¹."]}, "run_times": {"this_calculation": ["Our DFT code, LDA DFPT Γ-point phonons, permittivity and Born charges with their ground state (68 atoms, 18 k-points, further k-points of its own for the field's response): 8.2 min on 16 vCPUs (AMD EPYC)."]}}